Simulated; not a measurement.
{"property": "binding of a point defect to a dislocation", "host": "Ge", "host_structure": "diamond-cubic", "dislocation": "90° Shockley partial", "burgers_vector": "1/6⟨112⟩, 2.32 Å long", "line": "⟨110⟩", "glide_plane": "{111}", "form": "glide set, with the single-period reconstruction, which in r²SCAN lies 0.05 eV/Å above the lowest form found", "defect": "As in place of Ge", "series": ["Substitutes for Ge, and its vacancy, at the 90° Shockley partial (single period) in Ge, by defect", "As in place of Ge at the dislocations of Ge, by dislocation", "Substitutional As at the 90° Shockley partial (single period) in diamond-cubic elements, by host"], "definition": "The defect's energy in the perfect crystal less that at its best place found at the core, each over the same cell without it, so that a positive value means attraction. The defect is defined by the atoms added and removed, and may take any shape. The main value has the Fermi level at the middle of each method's own gap, and on each side the charge that HSE06 makes stable there, among those found. The cores' own bands keep their filling.", "cell": "A periodic cell of 576 atoms, 16.1 Å long along the line, has two straight dislocations of opposite sign, joined by a ribbon of intrinsic stacking fault. Each lies 20 Å from the nearest other, and the cell was strained to cancel its mean stress, except along the line. One dislocation takes the defect.", "method": "Plane-wave PAW DFT in our DFT code, at 0 K, with no vibrations or spin–orbit coupling. Every run has a cutoff of 330 eV (the middle of its fade, and below the program's default for many elements), with our DFT code's larger frozen core for Ge, and Gaussian smearing of 0.01 eV. r²SCAN relaxed the structures, at its own lattice. The values in HSE06 and a dielectric-dependent r²SCAN hybrid (5.6% exact exchange, which is 1/ε∞ in r²SCAN) are single points on those. Each supercell's energy follows our DFT code's search for lower electronic states, magnetic ones included. The reference is a perfect supercell of 576 atoms with the same length along the line. Forces are under 0.02 eV/Å, at the k-point (¼, ¼, ¼). Charged cells have Kumagai and Oba's correction, with r²SCAN's static permittivity (a mean of 17.7), and the two cells are aligned by the potential at the atoms farthest from the cores. A charge counts only where our own test finds its carriers bound to the defect, and not spread through the cell or along a core. A carrier that only a hybrid's own relaxation would trap is missed.", "search": "At the core the learned potential PET-MAD made 66 relaxations, from unlike sites and from random leaps. At each charge of the main search another learned potential relaxed 46 starts. DFT relaxed 18 structures: the lowest of those and some sites picked for their strain or bonding, and at other charges its own lowest and some with a bond opened. The perfect crystal was searched likewise, with 3 in DFT.", "known_errors": "This kind of calculation missed its small check against measurements. In Si, r²SCAN binds neutral O 44% and neutral B 90% more strongly than measured, and neutral Au 53% more weakly, though measurements average over sites. A weaker check of sites, mostly against images of nitride alloys, passed with 9 of 10: in eight cases in GaN, AlN and diamond (four from one experiment) r²SCAN puts the solute on the observed side of the core, as its size alone would, and in GaN it picks the dislocation that gathers more Al, but not the one that gathers more Mg. Binding energies in other hosts, and the charge levels, are unchecked. In 15 repeats, a cell with 1.8 times the atoms changed r²SCAN's binding by 0.025 eV (3%) on average, and by up to 0.08 eV (20%) for a charged dopant in GaAs. In 5, a longer line changed it by 0.016 eV (1%) on average. In 29 random cases, two searches from different seeds, one twice as wide and neither with exchanges of atoms, gave main values within 0.05 eV in 25. For a vacancy and an interstitial in SiC they differed by 0.6 and 0.7 eV (19 and 66%). In 6 cases the energy at some charge differed by over 0.1 eV, so the other charges and the levels are less sure. On 67 bindings in 14 semiconductors, r²SCAN in VASP differed by 0.024 eV (2%) on average, and at most by 0.18 eV (43%), for Cu in InP. That leaves out five in which VASP ended in another spin state, and those in which it gave no value. In 58 tests of r²SCAN, PBEsol and RPBE on small cells, these settings gave forces within 0.5% of those at 600 eV with the default cores.", "doubts": ["Some of these results are doubtful; see the notes after them."], "charge": {"at_the_core": -1, "in_the_perfect_crystal": 1}, "binding_energy_eV": {"r²SCAN": 0.49, "HSE06": 0.46, "dielectric-dependent r²SCAN hybrid": 0.47}, "agreement": "All find attraction. They span 0.03 eV, or 6% of their mean size.", "by_charge": {"+1": {"r²SCAN at the core": "4 Ge at 2.44–2.51 Å, 0.0 μB", "r²SCAN in the perfect crystal": "4 Ge at 2.50–2.51 Å, 0.0 μB", "binding_eV": {"r²SCAN": 0.22, "HSE06": 0.24}}, "0": {"r²SCAN at the core": "4 Ge at 2.46–2.77 Å, 1.0 μB", "r²SCAN in the perfect crystal": "leaves electrons in a band"}, "−1": {"r²SCAN at the core": "4 Ge at 2.46–2.91 Å, 0.0 μB", "r²SCAN in the perfect crystal": "leaves electrons in a band"}, "−3": {"r²SCAN at the core": "leaves electrons in a band", "r²SCAN in the perfect crystal": "not calculated"}}, "charge_levels": {"about": "Transitions between the charges that count, in eV above the perfect crystal's valence edge, so with no shallow, hydrogen-like ones. HSE06 has only the charges that r²SCAN makes stable in or near its gap, at the core or in the crystal. The core's are given only within the window in which the clean core stays neutral, as judged by the clean array's bands and by opening a bond to trap two carriers.", "r²SCAN": {"crystal's_gap": 0.34, "in_the_perfect_crystal": "none found", "window": [0.02, 0.25], "at_the_core": {"0/−1": 0.06}, "binding_eV_with_the_Fermi_level_at_the_window's_ends": [0.23, 0.65]}, "HSE06": {"crystal's_gap": 0.77, "in_the_perfect_crystal": "none found", "window": [0.04, 0.61], "at_the_core": {"+1/−1": 0.28}, "binding_eV_with_the_Fermi_level_at_the_window's_ends": [0.24, 0.9]}}, "by_place": {"about": "r²SCAN's binding at each unlike place that it relaxed, with the charge +1 there and in the perfect crystal. It leaves out 1 where the defect didn't hold that charge or the other dislocation changed, which may be lower.", "columns": ["x from the core's middle (Å)", "y", "the clean site's volume (% over the crystal's)", "nearest atoms", "binding (eV)"], "rows": [[-0.4, -4.0, -6.1, "4 Ge at 2.44–2.51 Å", 0.22], [1.8, -3.1, -3.5, "4 Ge at 2.44–2.51 Å", 0.17], [1.3, -0.7, -0.6, "4 Ge at 2.45–2.65 Å", 0.16], [-1.0, -0.7, 0.8, "4 Ge at 2.45–2.65 Å", 0.15], [-2.1, 0.2, 1.7, "4 Ge at 2.45–2.61 Å", 0.03], [10.1, 9.4, 0.1, "4 Ge at 2.50–2.51 Å", 0.0, "between the dislocations"], [0.7, 3.4, 7.0, "4 Ge at 2.51–2.63 Å", -0.1]]}, "structures_in_r²SCAN": {"about": "Of the main states. Atoms are given in Å from the guest, with z along the line, and at the core y normal to {111}. The crystal's nearest neighbours are 2.46 Å apart. A Löwdin charge depends on its basis, and suits only a comparison of the two places.", "clean_core": {"period_ang": 4.02, "in_8.03_ang_of_line": {"rings_of_3_4_5_or_7_atoms": {"5": 2, "7": 6}, "atoms_without_their_four_usual_neighbours": {}}, "shortest_and_longest_bonds_ang": {"Ge–Ge": [2.4, 2.56]}, "least_and_greatest_bond_angle_deg": [96, 134]}, "at_the_core": {"ang_from_the_core's_middle": 1.2, "side": "the extra half-plane's (compressed)", "clean_site's_Voronoi_volume_percent_over_the_crystal's": 0.8, "clean_site's_neighbours": {"Ge": 4}, "electron's_potential_energy_at_the_clean_site_over_the_far_atoms'_eV": 0.04, "nearest_atoms": "4 Ge at 2.46–2.91 Å", "ang_off_its_site": 0.31, "host_atoms_that_moved_over_0.3_bonds": 0, "Lowdin_charge_e": -0.03, "moment_added_to_the_cell_muB": 0.0, "charge_correction_eV": 0.04, "atoms": ["As 0.00 0.00 0.00", "Ge -0.45 -2.42 0.11", "Ge -1.10 0.87 -2.03", "Ge -1.27 0.89 1.94", "Ge 2.36 0.02 -1.70", "Ge 3.35 0.85 0.42", "Ge 2.34 -0.02 2.59", "Ge 0.00 -0.06 3.76", "Ge 0.66 -3.29 -1.87", "Ge -0.68 3.33 -1.85", "Ge 0.62 -3.32 2.12", "Ge -3.49 0.16 -1.94", "Ge -0.71 3.33 2.13", "Ge 0.20 -0.03 -4.02", "Ge 2.89 -2.38 -1.75", "Ge -3.60 0.15 2.07", "Ge -2.75 -3.16 0.12", "Ge 2.84 -2.41 2.29"]}, "in_the_perfect_crystal": {"nearest_atoms": "4 Ge at 2.50–2.51 Å", "ang_off_its_site": 0.0, "host_atoms_that_moved_over_0.3_bonds": 0, "Lowdin_charge_e": 0.08, "moment_added_to_the_cell_muB": 0.0, "charge_correction_eV": 0.04, "atoms": ["As 0.00 0.00 0.00", "Ge 0.00 2.50 0.00", "Ge -2.36 -0.84 0.00", "Ge 1.18 -0.84 -2.05", "Ge 1.18 -0.84 2.05", "Ge 1.15 -3.30 -2.00", "Ge 3.50 0.01 -2.00", "Ge 2.34 3.28 0.00", "Ge -2.31 -3.30 0.00", "Ge 3.50 0.01 2.00", "Ge 1.15 -3.30 2.00", "Ge -3.48 0.01 2.03", "Ge -1.17 3.28 2.03", "Ge -3.48 0.01 -2.03", "Ge -1.17 3.28 -2.03", "Ge -0.02 0.01 -4.03", "Ge -0.02 0.01 4.03"]}}, "notes_on_the_results": {"doubts": ["Our DFT code warned of gap_may_close in HSE06 and the dielectric-dependent r²SCAN hybrid."]}, "run_times": ["r²SCAN relaxation of the host alone in the dipole's cell, with a search for lower electronic states, in our DFT code (576 atoms): 386 s on 32 vCPUs (AMD EPYC).", "a search of a defect's sites and shapes, with the learned potential PET-MAD, 2 runs (576 atoms): 158 to 217 s each on 16 vCPUs (AMD EPYC).", "r²SCAN relaxation of the defect in the dipole's cell, with a search for lower electronic states, in our DFT code, 18 runs (576 atoms): 30 to 64 s each on one H100.", "relaxations with a learned potential, and not DFT, 7 runs (576 atoms): 3 to 12 s each on one shared H100.", "HSE06 single point of the defect in the dipole's cell, with a search for lower electronic states, in our DFT code, 3 runs (576 atoms): 58 to 60 s each on one H100.", "HSE06 single point of the host alone in the dipole's cell, with a search for lower electronic states, in our DFT code (576 atoms): 48 s on one H200.", "r²SCAN relaxation of carriers that the clean core traps, in the dipole's cell, with a search for lower electronic states, in our DFT code, 2 runs (576 atoms): 402 to 1,248 s each on 32 vCPUs (AMD EPYC).", "dielectric-dependent r²SCAN hybrid single point of the defect in the dipole's cell, with a search for lower electronic states, in our DFT code (576 atoms): 70 s on one H100.", "dielectric-dependent r²SCAN hybrid single point of the host alone in the dipole's cell, with a search for lower electronic states, in our DFT code (576 atoms): 57 s on one H200.", "r²SCAN relaxation of the host alone in the perfect supercell, with a search for lower electronic states, in our DFT code (576 atoms): 359 s on 32 vCPUs (AMD EPYC).", "r²SCAN relaxation of the defect in the perfect supercell, with a search for lower electronic states, in our DFT code, 3 runs (576 atoms): 615 to 1,296 s each on 32 vCPUs (AMD EPYC).", "HSE06 single point of the defect in the perfect supercell, with a search for lower electronic states, in our DFT code (576 atoms): 54 s on one H200.", "HSE06 single point of the host alone in the perfect supercell, with a search for lower electronic states, in our DFT code (576 atoms): 46 s on one H200.", "dielectric-dependent r²SCAN hybrid single point of the defect in the perfect supercell, with a search for lower electronic states, in our DFT code (576 atoms): 64 s on one H200.", "dielectric-dependent r²SCAN hybrid single point of the host alone in the perfect supercell, with a search for lower electronic states, in our DFT code (576 atoms): 62 s on one H200."]}